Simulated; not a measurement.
{"formula": "C32H30N4O10", "space_group": "P-1", "property": "effective masses", "method": {"name": "r²SCAN+rVV10 without spin–orbit coupling or phonons, as the bare bands' conductivity masses, averaged over each edge's carriers at 300 K", "program": "The DFT code and BoltzTraP2 26.3.1"}, "notes": ["A carrier's mass is the harmonic mean over directions.", "The distance to the next band is the least at one k-point, among the states within 0.1 eV of the edge.", "A density-of-states mass gives the effective density of states at 300 K, and can lie under the conductivity mass where a band isn't parabolic.", "Values are capped at 50 mₑ. A heavier mass is only rough, and the interpolation's noise can make it far too light.", "Coordinates of k are in the reciprocal axes of the conventional cell.", "The remaining notes are on the crystal's structure and ground state.", "In a crystal of molecules, the gap in r²SCAN+rVV10 was typically 35 to 45% narrower than by G₀W₀ in our tests."], "structure": {"cell": {"a": 7.692, "b": 9.747, "c": 10.537, "alpha": 82.74, "beta": 67.11, "gamma": 73.21}, "sites": [["C", "2i", -0.0001, 0.3167, 0.412], ["C", "2i", 0.0502, 0.7532, 0.3544], ["C", "2i", 0.096, 0.1189, 0.5989], ["C", "2i", 0.1017, 0.6543, 0.4476], ["C", "2i", 0.1159, 0.7135, 0.9718], ["C", "2i", 0.1595, 0.0159, 0.6912], ["C", "2i", 0.1831, 0.0962, 0.4548], ["C", "2i", 0.2414, 0.5676, 0.9902], ["C", "2i", 0.3017, 0.8939, 0.6423], ["C", "2i", 0.3265, 0.963, 0.4035], ["C", "2i", 0.386, 0.8637, 0.4988], ["C", "2i", 0.397, 0.2886, 0.6922], ["C", "2i", 0.4352, 0.5752, 0.9927], ["C", "2i", 0.4532, 0.3578, 0.141], ["C", "2i", 0.4682, 0.1857, 0.7781], ["C", "2i", 0.471, 0.2643, 0.5531], ["H", "2i", 0.029, 0.6055, 0.6658], ["H", "2i", 0.0941, 0.0374, 0.8006], ["H", "2i", 0.1099, 0.186, 0.0726], ["H", "2i", 0.1205, 0.7351, 0.2443], ["H", "2i", 0.1567, 0.5201, 0.0859], ["H", "2i", 0.2147, 0.5557, 0.4133], ["H", "2i", 0.2195, 0.9642, 0.0392], ["H", "2i", 0.266, 0.4979, 0.9084], ["H", "2i", 0.2865, 0.386, 0.7358], ["H", "2i", 0.3537, 0.816, 0.711], ["H", "2i", 0.3013, 0.0133, 0.138], ["H", "2i", 0.2917, 0.224, 0.2164], ["H", "2i", 0.4147, 0.2016, 0.8883], ["H", "2i", 0.4104, 0.6405, 0.078], ["H", "2i", 0.4224, 0.3404, 0.4814], ["O", "2i", 0.0223, 0.29, 0.0698], ["O", "2i", 0.141, 0.8245, 0.996], ["O", "2i", 0.25, 0.0449, 0.0632], ["O", "2i", 0.3791, 0.2598, 0.1232], ["O", "2i", 0.4333, 0.3968, 0.2528], ["N", "2i", 0.1372, 0.1972, 0.3644], ["N", "2i", 0.398, 0.9362, 0.2676]], "relaxed_in": "r²SCAN+rVV10", "starting_structure": "a measured one from the Crystallography Open Database"}, "values": {"electron_mass_mₑ": 4.7, "electron_masses_by_direction_mₑ": {"at 8° from [1−10]": 1.9, "at 6° from [110]": 9.1, "normal to the ab plane": "over 50"}, "electron_density_of_states_mass_mₑ": 6.1, "effective_density_of_conduction_states_at_300_K_per_cm3": 3.8e+20, "conduction_bottom_at": "zone-boundary point k = (0, 0.5, 0)", "distance_to_the_next_conduction_band_eV": 0.2, "hole_mass_mₑ": 15, "hole_masses_by_direction_mₑ": {"at 2° from a": 5.7, "at 7° from the normal to the ac plane": "over 50", "at 8° from the normal to the ab plane": "over 50"}, "hole_density_of_states_mass_mₑ": 8.4, "effective_density_of_valence_states_at_300_K_per_cm3": 6.1e+20, "valence_top_at": "zone-boundary point k = (0.5, 0.5, 0.5)", "distance_to_the_next_valence_band_eV": 0.07}, "ground_state": {"method": "r²SCAN+rVV10", "program": "dft", "energy_above_hull_meV_per_atom": 170, "magnetic_order": "none"}, "notes_on_the_results": {"notes": ["Electrons, whose edge lies at the zone-boundary point k = (0, 0.5, 0): 1.94 mₑ at 8° from [1−10], 9.08 at 6° from [110] and 150 normal to the ab plane, with a harmonic mean of 4.75. Their density-of-states mass, with all bands and valleys, is 6.07 mₑ. At the edge's own wavevector, the next band lies 0.35 eV higher. Among the states within 0.1 eV of the edge, that vertical distance falls to about 0.20 eV.", "Holes, whose edge lies at the zone-boundary point k = (0.5, 0.5, 0.5): 5.67 mₑ at 2° from a, 59 at 7° from the normal to the ac plane and 110 at 8° from the normal to the ab plane, with a harmonic mean of 14.9. Their density-of-states mass, with all bands and valleys, is 8.43 mₑ. At the edge's own wavevector, the next band lies 0.20 eV lower. Among the states within 0.1 eV of the edge, that vertical distance falls to about 0.07 eV.", "The remaining notes are on the crystal's structure and ground state.", "Its volume ends 7% smaller than in the measured structure from which it began. The calculation leaves out thermal and zero-point expansion."], "on_the_method": {"known_error": "We have no test on crystals of molecules or on bands as narrow as its electrons' and holes', whose masses depend strongly on the functional, and whose real carriers often hop as small polarons."}}, "run_times": {"this_property": ["r²SCAN+rVV10 single point with band energies, 4 runs (76 atoms, 18 k-points): from 18 s (bands at 46 k-points) to 58 s (bands at 320 k-points) on 16 vCPUs (AMD EPYC), summing to 2.7 min.", "BoltzTraP2, band interpolation and Boltzmann transport (76 atoms, 7 bands, 302 irreducible k-points): 3 s on 4 vCPUs (Intel Xeon).", "Together these used 43 vCPU-minutes."]}}